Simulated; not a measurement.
{"formula": "HfSe", "space_group": "P-6m2", "property": "phonon-limited electrical resistivity", "method": {"name": "An attempt at harmonic phonons and their coupling to the electrons by linear response in r²SCAN, without spin–orbit coupling, and then at the Boltzmann equation, whose result our own script scales to the converged plasma energy", "program": "dft"}, "notes": ["The DFT code relaxed the crystal again in r²SCAN, where its volume is the same. Linear response gave its harmonic phonons and their coupling to the electrons, on a mesh that stands for a supercell 14 Å wide. The electrons' smearing of 0.4 eV, with which the phonons were calculated, can hide a weak charge-density wave. For the sums over the Fermi surface, the phonons and their coupling were interpolated onto a much denser mesh."], "caution": "Some of these results are doubtful; see the notes after them.", "values": {"resistivity_300K_microohm_cm": null}, "structure": {"cell": {"a": 3.515, "c": 3.613}, "sites": [["Hf", "1a", 0, 0, 0], ["Se", "1d", "1/3", "2/3", 0.5]], "relaxed_in": "r²SCAN", "starting_structure": "a calculated one from the Alexandria database"}, "ground_state": {"method": "r²SCAN", "program": "dft", "energy_above_hull_meV_per_atom": 0, "magnetic_order": "none"}, "notes_on_the_results": {"notes": ["No value is given. It is a semimetal or a poor metal, with a plasma energy of 0.9 eV in r²SCAN, whose few carriers depend too much on the functional and the mesh.", "The run's numbers follow all the same. They may be far off.", "By the Boltzmann equation, phonons give a perfect crystal 32.3 μΩ cm at 300 K, as the inverse of its mean conductivity. It is 49.4 in the plane of a and b, and 19.1 along c.", "Carriers, in r²SCAN: a plasma energy of 0.93 eV, 0.07 states per eV per atom at the Fermi level, and a root mean square speed of 0.30 × 10⁶ m/s. The plasma energy is a root mean square over directions. It is 0.807 in the plane of a and b, and 1.13 along c.", "Scattering: λ = 0.03, and λ_tr = 0.03 with each collision counted by how much it turns the current. Half of λ_tr comes from phonons under 16.6 meV. The lifetime, by Drude's formula, is 177 fs.", "In μΩ cm, the resistivity is 1207 λ_tr over the square of the plasma energy in eV, times 0.96 for how fully 300 K excites the phonons, and times 0.79 for the rest: the current favours the states that scatter least, and the bands change within kT of the Fermi level. With only the temperature and the phonons' excitation changed, as in Ziman's formula, it rises by 0.362% per K at 300 K, and falls to 5.23 μΩ cm at 77 K, where that formula errs high. Half of the resistivity at 77 K comes from phonons under 13.6 meV.", "The mean free path, weighted by the current, is 82.5 nm. A square wire 8 nm wide along c, the best of three directions at right angles, would have 116 μΩ cm, if its walls scatter every electron diffusely. Wires in other directions may differ: in our two tests on cubic metals, they gave up to 7% more in NiAl, and about twice as much in ReO₃.", "By Drude's formula, the resistivity is scaled from the plasma energy on the Fermi surface's mesh to the converged one. The mean free path isn't scaled, and its change with the mesh isn't given. With an eighth of the points on the mesh for the Fermi surface, the resistivity comes out 14% lower, and changes by up to 16% along single directions, and the wire's differs by 4%. That is usually mostly the coarser mesh's own error, and no error bar. The full mesh's density of states is within 3% of the converged one. The phonons' own mesh wasn't refined.", "The remaining notes are on the crystal's structure and ground state.", "Spin–orbit coupling takes the ground state's density of states at the Fermi level from 0.06 to 0.09 per eV per atom."], "on_the_method": {"known_error": "In our tests it gave 0.35 to 1.6 times the measured resistivities of 37 compounds, and typically 0.85 times. Those runs had passed the checks that this one failed."}}, "run_times": {"this_property": ["r²SCAN single point (2 atoms, 7×7×7 k-mesh): 4 s on 4 vCPUs (Intel Xeon).", "r²SCAN relaxation, 2 runs (2 atoms, 2 steps): 10 s (14×14×14 k-mesh) and 17 s (6,498 k-points) on 4 vCPUs (Intel Xeon).", "r²SCAN DFPT electron–phonon coupling with its ground state, Boltzmann resistivity and Eliashberg equations (2 atoms, 12×12×12 k-mesh, 4×4×4 q-mesh, 28×28×28 fine k- and q-mesh): 7.0 min on 16 vCPUs (Intel Xeon).", "Together these used 1.9 vCPU-hours."]}}